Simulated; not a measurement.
{"formula": "RbCdPO4", "space_group": "P2_1/m", "property": "Bader charges", "method": {"name": "r²SCAN, with Bader's analysis of the density", "program": "our DFT code", "known_error": "In our tests on over 100 crystals, our DFT code's and VASP's mean charges of an element differed by 0.01 e in the median, and by about 0.3 e at most, in perchlorates, where our DFT code's match a calculation with all the electrons."}, "notes": ["A Bader charge is not an oxidation state: in a salt it's usually smaller, and in an alloy it also counts how the atoms share the space.", "Our own script averages the atoms' charges, and gives any maximum of the density on a bond between two like atoms of a non-metal or metalloid to those atoms.", "The remaining notes are on the crystal's structure and ground state.", "The gap in r²SCAN is typically 20 to 30% too narrow, by our tests."], "values": {"mean_charges_e": {"Rb": 0.89, "Cd": 1.39, "P": 3.83, "O": -1.53}, "mean_basin_volumes_Å3": {"Rb": 26.3, "Cd": 14.7, "P": 2.8, "O": 16.1}}, "structure": {"cell": {"a": 5.472, "b": 5.72, "c": 7.348, "beta": 107.5}, "sites": [["Rb", "2e", 0.1961, 0.25, 0.4342], ["Cd", "2e", 0.289, 0.25, 0.9664], ["P", "2e", 0.7377, 0.25, 0.8423], ["O", "2e", 0.9025, 0.25, 0.7053], ["O", "2e", 0.9149, 0.25, 0.0489], ["O", "4f", 0.4467, 0.5348, 0.1909]], "relaxed_in": "r²SCAN", "starting_structure": "a calculated one from the Alexandria database"}, "ground_state": {"method": "r²SCAN", "program": "our DFT code", "energy_above_hull_meV_per_atom": 0, "magnetic_order": "none"}, "run_times": {"this_property": ["Our DFT code, r²SCAN single point with Bader charges (14 atoms, 200 k-points): 7 s on 16 vCPUs (AMD EPYC)."]}}